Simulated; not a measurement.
{"formula": "MnPtCuGa", "space_group": "F-43m", "property": "orbital make-up of the electronic states", "method": {"name": "r²SCAN, with Löwdin's projections of the states", "program": "our DFT code", "known_error": "In our tests on 61 crystals, our DFT code and VASP agreed within 0.05 eV on a centre and 1 point on a share nine times in ten, but another choice of orbitals often changes a share by 10 to 60% of itself, and typically moves a centre by 0.1 eV, or by 0.3 for an early metal's d and 0.7 for a metal's p."}, "notes": ["Our DFT code projects the states on free atoms' orbitals, made orthogonal by Löwdin's method, and our own script averages over energy, so counts and shares are approximate.", "A shell's centre is the mean energy of the middle 80% of its filled states, over all its element's atoms, and its marks are the means around their 10% and 90% points. Its count includes its share of the bonds, so a formally empty shell has one too.", "Energies are from the Fermi level, and states are counted down to −12 eV, or −17 for Ga 4s and Ga 4p. A shell may have gaps between its marks, so its centre is a mean and needn't be a level. Weight in a distant band can pull a mark far out, and the centre too.", "Densities of states are of both spins, and are converged to about 5%, except beside narrow peaks and in dips. Those at the Fermi level are averaged over about 0.1 eV, so beside a steep edge they take in its tail.", "The rest of the states lies in shells that aren't named, such as most elements' outer s, or in no orbital, as between the atoms. Most metals' empty p shells aren't projected on, so their neighbours' counts and shares take in part of that weight.", "These states are calculated without spin–orbit coupling, which would split Pt 5d.", "The remaining notes are on the crystal's structure and ground state.", "r²SCAN can give a metal moments that are too large, or that the real one lacks, and can choose the wrong order."], "values": {"filled_shells": {"Mn 3d": {"electrons_per_atom": 5.5, "centre_eV": -3.15, "lower_mark_eV": -5.2, "upper_mark_eV": -1.4}, "Pt 5d": {"electrons_per_atom": 9.1, "centre_eV": -4.01, "lower_mark_eV": -5.8, "upper_mark_eV": -1.8}, "Cu 3d": {"electrons_per_atom": 9.7, "centre_eV": -3.32, "lower_mark_eV": -4.6, "upper_mark_eV": -2.3}, "Ga 4s": {"electrons_per_atom": 1.3, "centre_eV": -7.58, "lower_mark_eV": -9.8, "upper_mark_eV": -2.1}, "Ga 4p": {"electrons_per_atom": 2.8, "centre_eV": -4.09, "lower_mark_eV": -7.1, "upper_mark_eV": -0.7}}, "states_at_the_fermi_level_per_eV_per_atom": 0.36, "mean_states_per_eV_per_atom_in_ranges_from_the_fermi_level": {"−1.5 to 0 eV": 0.41, "−0.3 to 0 eV": 0.37, "0 to 0.3 eV": 0.36, "0 to 1.5 eV": 0.31}, "shares_at_the_fermi_level_percent": {"Mn 3d": 28, "Ga 4p": 27, "Pt 5d": 15, "Cu 3d": 8, "Ga 4s": 4, "the rest": 17}, "states_at_the_fermi_level_per_eV_per_atom_of_its_element": {"Mn 3d": 0.41, "Pt 5d": 0.22, "Cu 3d": 0.12, "Ga 4s": 0.065, "Ga 4p": 0.4}}, "structure": {"cell": {"a": 6.071}, "sites": [["Mn", "4a", 0, 0, 0], ["Pt", "4c", 0.25, 0.25, 0.25], ["Cu", "4d", 0.75, 0.75, 0.75], ["Ga", "4b", 0.5, 0.5, 0.5]], "relaxed_in": "r²SCAN", "starting_structure": "a calculated one from the Open Quantum Materials Database"}, "ground_state": {"method": "r²SCAN", "program": "our DFT code", "energy_above_hull_meV_per_atom": 54, "magnetic_order": "ferromagnetic"}, "notes_on_the_results": {"notes": ["Within 1.5 eV of the Fermi level the density of states, per eV and atom and averaged over about 0.1 eV, is highest (0.49) at the lower end of that range. Within 1.5 eV of the Fermi level it is lowest (0.23) at +0.80 eV."]}, "run_times": {"this_property": ["Our DFT code, r²SCAN single point with density of states (4 atoms, 10×10×10 k-mesh, 19×19×19 k-mesh for the density of states, spin-polarised): 48 s on 4 vCPUs (AMD EPYC)."]}}